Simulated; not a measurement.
{"formula": "Y6Ge3SeS2", "space_group": "C2/m", "property": "Bader charges", "method": {"name": "r²SCAN, with Bader's analysis of the density", "program": "our DFT code", "known_error": "In our tests on over 100 crystals, our DFT code's and VASP's mean charges of an element differed by 0.01 e in the median, and by about 0.3 e at most, in perchlorates, where our DFT code's match a calculation with all the electrons."}, "notes": ["A Bader charge is not an oxidation state: in a salt it's usually smaller, and in an alloy it also counts how the atoms share the space.", "Our own script averages the atoms' charges, and gives any maximum of the density on a bond between two like atoms of a non-metal or metalloid to those atoms.", "Electrons between the atoms, as in an electride, count as an atom's unless the density has a maximum there."], "structure": {"cell": {"a": 17.829, "b": 4.079, "c": 8.185, "beta": 103.49}, "sites": [["Y", "4i", 0.1659, 0, 0.0858], ["Y", "4i", 0.1703, 0, 0.5819], ["Y", "4i", 0.5005, 0, 0.2414], ["Ge", "2a", 0, 0, 0], ["Ge", "4i", 0.334, 0, 0.6677], ["Se", "2c", 0, 0, 0.5], ["S", "4i", 0.3327, 0, 0.1659]], "relaxed_in": "r²SCAN", "starting_structure": "a calculated one from the Alexandria database"}, "values": {"mean_charges_e": {"Y": 1.77, "Ge": -2.03, "Se": -1.47, "S": -1.53}, "mean_basin_volumes_Å3": {"Y": 15.9, "Ge": 33.9, "Se": 32.4, "S": 29.9}}, "ground_state": {"method": "r²SCAN", "program": "our DFT code", "energy_above_hull_meV_per_atom": 34, "magnetic_order": "none"}, "run_times": {"this_property": ["Our DFT code, r²SCAN single point with Bader charges (12 atoms, 288 k-points): 22 s on 16 vCPUs (AMD EPYC)."]}}